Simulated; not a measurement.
{"formula": "Ca2PtCuAl4", "space_group": "Amm2", "property": "electric field gradients and quadrupole couplings", "method": {"name": "r²SCAN", "program": "dft", "known_error": "These runs use's own PAW data, which differ from the ground state's."}, "notes": ["The gradients are for atoms at rest. Vzz is the tensor's principal value of largest size. A coupling is the size of eQVzz/h, for the isotope's tabulated quadrupole moment Q (Stone, IAEA, INDC(NDS)-0833, 2021). A site's number counts its element's sites in the structure's order.", "Spin–orbit coupling is left out, which can move the gradients at and beside Pt. In our tests it moved some heavy elements' by next to nothing, and Bi's in Bi₂Se₃ by over half.", "We haven't compared a gradient at Pt with measurement, so the known error doesn't cover it."], "values": {"sites": {"Ca1": {"Vzz_1e21_V_per_m2": -3.77, "asymmetry": 0.76, "isotope": "43Ca", "quadrupole_coupling_size_MHz": 3.72, "highest_NQR_line_MHz": 0.748}, "Ca2": {"Vzz_1e21_V_per_m2": 2.57, "asymmetry": 0.76, "isotope": "43Ca", "quadrupole_coupling_size_MHz": 2.53, "highest_NQR_line_MHz": 0.509}, "Pt": {"Vzz_1e21_V_per_m2": 13.6, "asymmetry": 0.72, "Vzz_axis": "along c"}, "Cu": {"Vzz_1e21_V_per_m2": -1.31, "asymmetry": 0.18, "isotope": "63Cu", "quadrupole_coupling_size_MHz": 6.98, "highest_NQR_line_MHz": 3.51}, "Al1": {"Vzz_1e21_V_per_m2": 2.72, "asymmetry": 0.03, "isotope": "27Al", "quadrupole_coupling_size_MHz": 9.66, "highest_NQR_line_MHz": 2.9}, "Al2": {"Vzz_1e21_V_per_m2": 2.24, "asymmetry": 0.57, "isotope": "27Al", "quadrupole_coupling_size_MHz": 7.95, "highest_NQR_line_MHz": 2.26}}}, "structure": {"cell": {"a": 7.14, "b": 4.15, "c": 10.538}, "sites": [["Ca", "2a", 0, 0, 0], ["Ca", "2b", 0.5, 0, 0.1132], ["Pt", "2a", 0, 0, 0.2759], ["Cu", "2b", 0.5, 0, 0.8373], ["Al", "4c", 0.1956, 0, 0.7216], ["Al", "4c", 0.3103, 0, 0.3951]], "relaxed_in": "r²SCAN", "starting_structure": "a calculated one from the Open Quantum Materials Database"}, "ground_state": {"method": "r²SCAN", "program": "dft", "energy_above_hull_meV_per_atom": 3, "magnetic_order": "none"}, "notes_on_the_results": {"notes": ["By Löwdin's projections in the DFT code, Pt's d orbitals hold 9.06 electrons, and dxy + dx²−y² − (dxz + dyz)/2 − dz² is −0.07, with z along the axis of Vzz. These counts move charge from anions to cations, so they compare only between sites with like neighbours, and to about 0.03 electron. A positive imbalance makes Vzz more positive, but uneven p orbitals, which aren't counted, often outweigh it.", "The gradient at Pt is what is left of large parts that cancel.", "At Ca1, Ca2, Cu, Al1 and Al2, a coarser mesh of k-points may change the gradient by up to a quarter, or by 0.04 × 10²¹ V/m² where it is small."]}, "run_times": {"this_property": ["r²SCAN single point with electric field gradients (8 atoms, 2,700 k-points): 4.0 min on 4 vCPUs (Intel Xeon).", "r²SCAN single point with electric field gradients on a coarser k-mesh as a check (8 atoms, 1,344 k-points): 66 s on 4 vCPUs (Intel Xeon).", "r²SCAN single point (8 atoms, 576 k-points): 29 s on 4 vCPUs (AMD EPYC).", "Together these used 22 vCPU-minutes."]}}